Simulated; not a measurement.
{"series": "Ir on C's site in diamond, at each charge, as a scatterer of heat", "what_changes": "the charge", "about": "These values are gathered from the members' own records, and the series may have further members that aren't given here. A pair of members is compared in the methods that have both. The methods disagree on it if two put it in opposite orders, each by more than any stated margin, and it's otherwise too close to tell if one is within that margin. Signs are counted likewise. A percentage is null where the mean size is within the margin. Agreement between methods doesn't show that they're right.", "quantities": [{"quantity": "the thermal resistivity that 1e20 defects per cm³ add at 300 K, in m K/kW", "methods_and_checks": ["Each value is from VASP's force constants in that method, our T-matrix for one defect, and phono3py's Boltzmann equation, with our own sum over the three lowest branches. HSE06 and PBEsol take part of their force constants from r²SCAN, so the three aren't independent. Scattering by free carriers is left out, and for dopants that give them the measured added resistivity is typically four times r²SCAN's. For other impurities r²SCAN's is typically off by a factor of 1.6, either way. Both missed our pass mark of 1.5. Defects nearly always lower the conductivity, so the tally of signs says little here."], "members": [{"member": "a charge of +1", "r²SCAN": 1.68, "HSE06": 1.58, "PBEsol": 1.65}, {"member": "a charge of −1", "note": "It's rough in HSE06 and PBEsol, for a reason that its own record gives.", "r²SCAN": 2.46, "HSE06": 2.26, "PBEsol": 2.42}], "agreement": {"all methods": {"on_each_member's_sign": {"agree": 2, "disagree": 0}, "on_each_pair's_order": {"agree": 1, "disagree": 0}}, "HSE06 against r²SCAN": {"on_each_member's_sign": {"agree": 2, "disagree": 0}, "on_each_pair's_order": {"agree": 1, "disagree": 0}, "mean_difference": -0.15, "mean_absolute_difference_as_percent_of_the_mean_size": 7.2, "mean_absolute_difference_in_changes_between_members_as_percent_of_their_mean_size": 12.8}, "PBEsol against r²SCAN": {"on_each_member's_sign": {"agree": 2, "disagree": 0}, "on_each_pair's_order": {"agree": 1, "disagree": 0}, "mean_difference": -0.035, "mean_absolute_difference_as_percent_of_the_mean_size": 1.7, "mean_absolute_difference_in_changes_between_members_as_percent_of_their_mean_size": 1.3}}}, {"quantity": "the fall in the conductivity, as a mean over directions, at 300 K with 1e20 defects per cm³, in per cent", "methods_and_checks": ["Each value is from VASP's force constants in that method, our T-matrix for one defect, and phono3py's Boltzmann equation, with our own sum over the three lowest branches. HSE06 and PBEsol take part of their force constants from r²SCAN, so the three aren't independent. Scattering by free carriers is left out, and for dopants that give them the measured added resistivity is typically four times r²SCAN's. For other impurities r²SCAN's is typically off by a factor of 1.6, either way. Both missed our pass mark of 1.5. Defects nearly always lower the conductivity, so the tally of signs says little here."], "members": [{"member": "a charge of +1", "r²SCAN": 79.1, "HSE06": 79.9, "PBEsol": 78.6}, {"member": "a charge of −1", "note": "It's rough in HSE06 and PBEsol, for a reason that its own record gives.", "r²SCAN": 84.7, "HSE06": 85.0, "PBEsol": 84.3}], "agreement": {"margin": 1.0, "all methods": {"on_each_member's_sign": {"agree": 2, "disagree": 0}, "on_each_pair's_order": {"agree": 1, "disagree": 0}}, "HSE06 against r²SCAN": {"on_each_member's_sign": {"agree": 2, "disagree": 0}, "on_each_pair's_order": {"agree": 1, "disagree": 0}, "mean_difference": 0.55, "mean_absolute_difference_as_percent_of_the_mean_size": 0.7, "mean_absolute_difference_in_changes_between_members_as_percent_of_their_mean_size": 8.9}, "PBEsol against r²SCAN": {"on_each_member's_sign": {"agree": 2, "disagree": 0}, "on_each_pair's_order": {"agree": 1, "disagree": 0}, "mean_difference": -0.45, "mean_absolute_difference_as_percent_of_the_mean_size": 0.5, "mean_absolute_difference_in_changes_between_members_as_percent_of_their_mean_size": 1.8}}}, {"quantity": "the guest's mean stiffness against being moved alone, as a change in per cent from that of the atom that it replaces", "methods_and_checks": ["Each value is from VASP's force constants in that method, our T-matrix for one defect, and phono3py's Boltzmann equation, with our own sum over the three lowest branches. HSE06 and PBEsol take part of their force constants from r²SCAN, so the three aren't independent. Scattering by free carriers is left out, and for dopants that give them the measured added resistivity is typically four times r²SCAN's. For other impurities r²SCAN's is typically off by a factor of 1.6, either way. Both missed our pass mark of 1.5."], "members": [{"member": "a charge of +1", "r²SCAN": 21.0, "HSE06": 14.0, "PBEsol": 18.0}, {"member": "a charge of −1", "note": "It's rough in HSE06 and PBEsol, for a reason that its own record gives.", "r²SCAN": 24.0, "HSE06": 22.0, "PBEsol": 24.0}], "agreement": {"margin": 2.0, "all methods": {"on_each_member's_sign": {"agree": 2, "disagree": 0}, "on_each_pair's_order": {"agree": 1, "disagree": 0}}, "HSE06 against r²SCAN": {"on_each_member's_sign": {"agree": 2, "disagree": 0}, "on_each_pair's_order": {"agree": 1, "disagree": 0}, "mean_difference": -4.5, "mean_absolute_difference_as_percent_of_the_mean_size": 20.0, "mean_absolute_difference_in_changes_between_members_as_percent_of_their_mean_size": 166.7}, "PBEsol against r²SCAN": {"on_each_member's_sign": {"agree": 2, "disagree": 0}, "on_each_pair's_order": {"agree": 1, "disagree": 0}, "mean_difference": -1.5, "mean_absolute_difference_as_percent_of_the_mean_size": 6.7, "mean_absolute_difference_in_changes_between_members_as_percent_of_their_mean_size": 100.0}}}]}